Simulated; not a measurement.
{"formula": "InAsSe3", "space_group": "C2/m", "property": "point defect", "of": {"defect": "In on As's site"}, "method": {"name": "r²SCAN+rVV10 supercell at one k-point, searched from several starting structures in PBEsol, corrected for its size, and set against HSE06's band edges", "program": "VASP 6.6.1, with our DFT code for the band edges and the permittivity, and pydefect 0.10.1 for the correction"}, "notes": ["Only the nearest neighbours are listed, so longer bonds may be left out."], "caution": "Some of these results are doubtful; see the notes after them.", "values": {"stable_charges": null, "transition_levels": null, "formation_energy_with_fermi_level_at_valence_band_top_eV": null, "formation_energy_with_fermi_level_in_mid_gap_eV": null}, "structure": {"cell": {"a": 16.908, "b": 3.679, "c": 10.614, "beta": 117.26}, "sites": [["In", "4i", 0.1568, 0, 0.3894], ["As", "4i", 0.441, 0, 0.2337], ["Se", "4i", 0.1451, 0, 0.9233], ["Se", "4i", 0.3182, 0, 0.4097], ["Se", "4i", 0.4313, 0, 0.8148]], "relaxed_in": "r²SCAN+rVV10", "starting_structure": "a calculated one from the Alexandria database"}, "ground_state": {"method": "r²SCAN+rVV10", "program": "our DFT code", "energy_above_hull_meV_per_atom": 102, "magnetic_order": "none"}, "notes_on_the_results": {"notes": ["Charges from +2 to −2 were calculated, in a supercell of 50 atoms whose images lie 10.6 Å apart. There, at one mean-value k-point, away from Γ, VASP relaxed 16 defect structures with PBEsol, and then, with r²SCAN+rVV10, the best at each charge that the defect held. A relaxation stops, often at its first step in the second functional, once it is predicted to gain under 4 meV more in the first or 8 meV in the second, and that gain is counted. One that runs out of steps may have up to 50 meV left. The size correction (after Kumagai and Oba) uses a static permittivity of 5.8 to 12.4 by axis, from our DFT code's perturbation theory with r²SCAN. That functional gives this crystal a direct gap of only 0.45 eV, so the permittivity is a rough one, from a coarse k-mesh that avoids the points of high symmetry.", "The band edges are HSE06's, by our DFT code, 0.9 eV apart. Aligned by the mean electrostatic potential, HSE06's valence-band top lies 0.20 eV below r²SCAN+rVV10's, and its conduction-band bottom 0.29 eV above r²SCAN+rVV10's, whose gap is 0.39 eV with the supercell's settings. Unless it is said below, a deep level stays put while those edges move, so its depth changes by that edge's shift.", "The defect's levels aren't settled, since at a charge of +1 the whole cell rearranged. Started from the same rearrangement, the perfect supercell gains nothing that matters in PBEsol, so the rearrangement is the defect's own, and reaches too far for this cell.", "The study goes on without counting those runs of the defect, so none of the numbers below is settled. That leaves no calculated state at a charge of +1, though one there may be stable. It may lie far lower, so any formation energy below may be far too high, and any charge beyond those that were calculated is a guess. The states that are counted give no level in the gap.", "At a charge of 0, it has 4 Se at 2.60 to 2.68 Å, where As had 3 Se at 2.45 Å, and lies 0.9 Å off the site, and one Se atom has moved 0.8 Å towards the defect's site.", "Formation energy, not settled: 0.11 eV with the Fermi level in mid-gap (0.11 eV at the valence-band top and 0.11 eV at the conduction-band bottom), under the conditions of growth that favour the defect most, with chemical potentials, counted from the elements at 0 K, of −1.34 eV for In and 0.00 eV for As, in equilibrium with solid As₂Se₃ from the Materials Project and solid In₂Se₃ (structure by analogy). These energies put the crystal 102 meV per atom above its competing phases of other formulas, so it is taken as level with them, which narrows the chemical potentials' range or fixes them.", "At a charge of +1 at least one starting structure didn't settle, or rearranged the whole cell, and is left out.", "These further numbers aren't settled. A state at a charge of +1 isn't counted, since the whole cell rearranged. If it is counted, then by r²SCAN+rVV10's own states, at +2, +1, 0, −1 and −2, the uncounted state at a charge of +1 misses being stable by 0.94 eV.", "The remaining notes are on the crystal's structure and ground state.", "In r²SCAN+rVV10, a gap as narrow as this crystal's is often half the real one, or less."], "on_the_method": {"known_error": "This sort of defect wasn't checked systematically, but donors' levels deeper than 0.1 eV were 0.4 eV from measured ones on average, and anion vacancies' 0.6 eV; formation energies were 0.5 eV off for Schottky and Frenkel pairs, nearly all in halides, and a like calculation of neutral oxygen vacancies was 0.8 eV off."}}, "run_times": {"this_property": ["Our DFT code, r²SCAN single point, 2 runs (10 atoms): 11 s (36 k-points) and 21 s (144 k-points) on 4 vCPUs (AMD EPYC).", "Our DFT code, r²SCAN single point with band energies, 2 runs (10 atoms, 81 k-points): 9 s (bands at 52 k-points) and 15 s (bands at 132 k-points) on 16 vCPUs (AMD EPYC).", "Our DFT code, r²SCAN single point with band energies, 3 runs (10 atoms, 81 k-points, bands at 10 k-points): 13 to 17 s each on 4 vCPUs (AMD EPYC), summing to 44 s.", "Our DFT code, HSE06 single point with band energies (10 atoms, 81 k-points, bands at 8 k-points): 4.2 min on 16 vCPUs (AMD EPYC).", "Our DFT code, r²SCAN single point with band energies (10 atoms, 81 k-points, bands at 4 k-points): 19 s on 4 vCPUs (Intel Xeon).", "Our DFT code, r²SCAN DFPT permittivity and Born charges with their ground state (10 atoms, 36 k-points): 2.7 min on 16 vCPUs (AMD EPYC).", "Our DFT code, r²SCAN DFPT Γ-point phonons with their ground state (10 atoms, 36 k-points): 16 min on 16 vCPUs (Intel Xeon).", "pydefect, finite-size charge corrections, 16 runs: 2 to 3 s each on 4 vCPUs (AMD EPYC), summing to 47 s.", "Its runs, timed or not, include those on the perfect crystal, and any on an element, but not those behind its hull of competing phases."]}}